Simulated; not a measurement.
{"material": "amorphous Ti₀.₉Zr₀.₁O₂ on Si", "family": "amorphous insulators on silicon, germanium and other cubic channels", "design": {"channel": "Si", "host": "Ti", "guest": "Zr", "share": 0.1, "nitrogen": 0}, "what": "one periodic stack of amorphous Ti₀.₉Zr₀.₁O₂ and Si(001), with two interfaces", "formula": "Ti35Zr4O94Si88", "method": "A stack is periodic, with two abrupt interfaces on Si(001), and has no native oxide, interlayer, hydrogen or fixed charge. The insulator has just enough extra anions to take the electrons of the faces' cut bonds. The insulator was melted and quenched between the faces by the learned potential PET-MAD, with every mass set to 25 u, under restraints that keep the channel whole, its back bonds free of anions, the anions apart and the film unpolarised. Then r²SCAN relaxed it for up to about eight steps at one k-point, with the channel's inner planes held, and lined up the two sides by the potentials at their atoms. The insulator's edges are medians over 6 cells of the glass alone, which PET-MAD quenched and r²SCAN relaxed. They are from PBE0 with 1/ε∞ of exact exchange, in one snapshot of PET-MAD's zero-point and 300 K vibrations. The channel's edges are HSE06's at r²SCAN's lattice, with the valence edge raised as spin–orbit coupling raises r²SCAN's. The code is our DFT code, but for the channel's lattice and spin–orbit shift and the glass's ε∞, which are VASP's.", "check_against_measurements": {"summary": "This method failed its check, against internal photoemission from one group on 12 channels and photoemission from seven groups on silicon. Between channels, a change in the insulator's conduction edge over the channel's valence edge was 0.68 eV off (root mean square), where 0.5 was allowed and predicting no change gives 0.70. A change of insulator was 0.69 eV off for electrons, against 0.64, and 0.87 for holes, against 0.92. Without silica, both were about twice as far off as predicting no change. Against internal photoemission, the conduction edges of insulators other than silica lay 0.5 eV too low on silicon, on average, and 0.5 eV too high on germanium. Barriers for holes were 0.7 eV too high on average, and Al₂O₃'s and HfO₂'s on silicon 0.9 to 2.3 eV too high. Nine of the alloy channels weren't compared, SiGe among them. The channel's gap, which the barrier for electrons subtracts, is unchecked, as are the density, the permittivity and the bonds.", "properties": {}}, "caveats": ["The potential feels no long-range field, and it sets where the ions near the interface end up, and so the interface's dipole. Melting eight pairs again in r²SCAN moved their mean barriers by up to 0.7 eV, and the standard errors leave that out.", "A stack has a gap if r²SCAN gives it over 0.3 eV at its one k-point. The others are averaged in, and the mean is unsound if they are the majority.", "By our own rule, a cell is partly crystallised if its cations' strongest Bragg peak is over half a perfect crystal's. Glassy ones have 0.15 to 0.4 of it, and some lie between.", "The hybrid's gaps of these glasses can miss those of real films by about 2 eV either way. Silica's is 9.9 eV against a measured 8.9 (Afanas'ev and Stesmans, 2000)."], "against_photoemission": "This very pair wasn't compared. In the check's TiO₂ on Si, the barrier for holes is 1.13 eV above one group's measured value. This design may miss by another amount.", "this_stack": {"electron_barrier_ev": 0.211, "hole_barrier_ev": 3.508, "r2scan_gap_at_one_k_point_ev": 0.32}, "mean_of_all_stacks": {"electron_barrier_ev": null, "hole_barrier_ev": null, "percent_with_a_gap": 40.0}, "partly_crystallised": false, "strongest_bragg_peak_of_the_cations": 0.229, "mean_atom_of_the_channel_faces": {"bonds_to_insulator_anions": 2.0, "bonds_to_insulator_cations": 0.0, "bonds_along_the_face": 0.0, "share_with_under_four_bonds": 0.0}, "largest_force_left_ev_angstrom": 0.368, "quench_ps": 15.0, "structure_from_learned_potential": {"lattice_angstrom": [[10.88, 0.0, 0.0], [0.0, 10.88, 0.0], [0.0, 0.0, 30.95]], "sites_fractional": [["Si", 0.9996, 0.0041, 0.4403], ["Si", 0.2075, 0.2143, 0.4461], ["Si", 0.9712, 0.4668, 0.4412], ["Si", 0.2602, 0.7766, 0.4368], ["Si", 0.4736, 0.9751, 0.4417], ["Si", 0.7597, 0.2635, 0.4431], ["Si", 0.5036, 0.5054, 0.4303], ["Si", 0.7127, 0.7122, 0.4433], ["Si", 0.1168, 0.3632, 0.398], ["Si", 0.365, 0.122, 0.4001], ["Si", 0.1169, 0.8778, 0.3937], ["Si", 0.3631, 0.6266, 0.3933], ["Si", 0.624, 0.3648, 0.3937], ["Si", 0.8657, 0.1219, 0.3972], ["Si", 0.6193, 0.8684, 0.3984], ["Si", 0.8698, 0.6196, 0.3993], ["Si", 0.9942, 0.2435, 0.352], ["Si", 0.2475, 0.001, 0.3517], ["Si", 0.9943, 0.7446, 0.353], ["Si", 0.2412, 0.4929, 0.3527], ["Si", 0.4926, 0.2425, 0.3529], ["Si", 0.7443, 0.9949, 0.3534], ["Si", 0.4969, 0.7484, 0.3513], ["Si", 0.7484, 0.4974, 0.3519], ["Si", 0.125, 0.125, 0.3076], ["Si", 0.375, 0.375, 0.3076], ["Si", 0.125, 0.625, 0.3076], ["Si", 0.375, 0.875, 0.3076], ["Si", 0.625, 0.125, 0.3076], ["Si", 0.875, 0.375, 0.3076], ["Si", 0.625, 0.625, 0.3076], ["Si", 0.875, 0.875, 0.3076], ["Si", 0.0, 0.0, 0.2636], ["Si", 0.25, 0.25, 0.2636], ["Si", 0.0, 0.5, 0.2636], ["Si", 0.25, 0.75, 0.2636], ["Si", 0.5, 0.0, 0.2636], ["Si", 0.75, 0.25, 0.2636], ["Si", 0.5, 0.5, 0.2636], ["Si", 0.75, 0.75, 0.2636], ["Si", 0.125, 0.375, 0.2197], ["Si", 0.375, 0.125, 0.2197], ["Si", 0.125, 0.875, 0.2197], ["Si", 0.375, 0.625, 0.2197], ["Si", 0.625, 0.375, 0.2197], ["Si", 0.875, 0.125, 0.2197], ["Si", 0.625, 0.875, 0.2197], ["Si", 0.875, 0.625, 0.2197], ["Si", 0.0, 0.25, 0.1758], ["Si", 0.25, 0.0, 0.1758], ["Si", 0.0, 0.75, 0.1758], ["Si", 0.25, 0.5, 0.1758], ["Si", 0.5, 0.25, 0.1758], ["Si", 0.75, 0.0, 0.1758], ["Si", 0.5, 0.75, 0.1758], ["Si", 0.75, 0.5, 0.1758], ["Si", 0.125, 0.125, 0.1318], ["Si", 0.375, 0.375, 0.1318], ["Si", 0.125, 0.625, 0.1318], ["Si", 0.375, 0.875, 0.1318], ["Si", 0.625, 0.125, 0.1318], ["Si", 0.875, 0.375, 0.1318], ["Si", 0.625, 0.625, 0.1318], ["Si", 0.875, 0.875, 0.1318], ["Si", 0.9984, 0.0098, 0.0861], ["Si", 0.2456, 0.2577, 0.0883], ["Si", 0.9953, 0.4996, 0.0885], ["Si", 0.2515, 0.7559, 0.0867], ["Si", 0.5048, 0.9975, 0.0878], ["Si", 0.7515, 0.2494, 0.0833], ["Si", 0.4901, 0.5039, 0.0863], ["Si", 0.7522, 0.7484, 0.0901], ["Si", 0.1242, 0.3888, 0.043], ["Si", 0.3764, 0.1297, 0.0493], ["Si", 0.1326, 0.8908, 0.0438], ["Si", 0.3721, 0.6365, 0.039], ["Si", 0.6116, 0.3753, 0.0431], ["Si", 0.8869, 0.1311, 0.0344], ["Si", 0.6432, 0.878, 0.045], ["Si", 0.8661, 0.6195, 0.0452], ["Si", 0.038, 0.2539, 0.9909], ["Si", 0.2447, 0.0392, 0.9991], ["Si", 0.9985, 0.7557, 0.0108], ["Si", 0.2036, 0.5512, 0.9985], ["Si", 0.495, 0.2369, 0.9991], ["Si", 0.7984, 0.9587, 0.9959], ["Si", 0.5288, 0.7473, 0.0013], ["Si", 0.7108, 0.5222, 0.0007], ["O", 0.3901, 0.2921, 0.9651], ["O", 0.2521, 0.5511, 0.5376], ["O", 0.1932, 0.2584, 0.8918], ["O", 0.9525, 0.2257, 0.6352], ["Ti", 0.1014, 0.1913, 0.6512], ["O", 0.5331, 0.0273, 0.485], ["Ti", 0.3801, 0.7901, 0.5984], ["O", 0.1532, 0.031, 0.5464], ["O", 0.9987, 0.2513, 0.5521], ["O", 0.0056, 0.3555, 0.7436], ["Ti", 0.7501, 0.8465, 0.7184], ["O", 0.0322, 0.5885, 0.7087], ["O", 0.2219, 0.7991, 0.5745], ["O", 0.5245, 0.6074, 0.5239], ["O", 0.8665, 0.5076, 0.7877], ["O", 0.0213, 0.0115, 0.7868], ["O", 0.9439, 0.9194, 0.5706], ["O", 0.2728, 0.7066, 0.7841], ["O", 0.419, 0.9061, 0.6378], ["Ti", 0.1049, 0.9169, 0.5862], ["O", 0.2325, 0.2193, 0.597], ["O", 0.5609, 0.2163, 0.7257], ["O", 0.0416, 0.5197, 0.4835], ["O", 0.2721, 0.3315, 0.7497], ["O", 0.9849, 0.4162, 0.8654], ["Ti", 0.4823, 0.0813, 0.7629], ["O", 0.4677, 0.9328, 0.8002], ["O", 0.7428, 0.4379, 0.9597], ["Ti", 0.9961, 0.1616, 0.7616], ["O", 0.4561, 0.4939, 0.7431], ["Ti", 0.1165, 0.6312, 0.5181], ["O", 0.0573, 0.804, 0.6394], ["Ti", 0.0054, 0.4205, 0.8034], ["O", 0.1611, 0.3373, 0.6715], ["O", 0.9968, 0.0827, 0.9018], ["Ti", 0.3091, 0.1941, 0.9265], ["O", 0.4352, 0.3798, 0.5657], ["O", 0.5583, 0.5287, 0.6663], ["O", 0.3843, 0.0084, 0.7207], ["O", 0.7501, 0.9917, 0.9467], ["O", 0.4023, 0.6887, 0.8458], ["Ti", 0.16, 0.4169, 0.7216], ["O", 0.0648, 0.1067, 0.7061], ["O", 0.8369, 0.1779, 0.7588], ["O", 0.6434, 0.7872, 0.6712], ["O", 0.6091, 0.7401, 0.802], ["O", 0.0196, 0.7595, 0.7844], ["Ti", 0.8561, 0.8569, 0.5271], ["O", 0.0614, 0.5726, 0.6187], ["Ti", 0.1483, 0.1954, 0.5435], ["Ti", 0.4048, 0.4922, 0.5249], ["Ti", 0.6844, 0.2596, 0.7613], ["O", 0.3679, 0.871, 0.4526], ["O", 0.4281, 0.4383, 0.4694], ["Ti", 0.1294, 0.686, 0.7528], ["O", 0.1272, 0.0176, 0.6361], ["O", 0.6984, 0.2011, 0.4846], ["Ti", 0.4119, 0.3644, 0.7825], ["O", 0.0088, 0.3193, 0.9439], ["Ti", 0.1457, 0.6619, 0.657], ["O", 0.7185, 0.5415, 0.8572], ["O", 0.6511, 0.0887, 0.8788], ["Ti", 0.0568, 0.9253, 0.6842], ["O", 0.5254, 0.6844, 0.6013], ["Ti", 0.5599, 0.2198, 0.853], ["Ti", 0.6, 0.7413, 0.5459], ["O", 0.7369, 0.7403, 0.4948], ["O", 0.7714, 0.6787, 0.7389], ["O", 0.5068, 0.1352, 0.565], ["Ti", 0.2694, 0.5911, 0.8336], ["O", 0.8161, 0.5822, 0.6534], ["Zr", 0.7917, 0.4257, 0.899], ["O", 0.1008, 0.1079, 0.4566], ["Ti", 0.0279, 0.2344, 0.8807], ["Ti", 0.6356, 0.0937, 0.5287], ["Ti", 0.8549, 0.2807, 0.588], ["Zr", 0.8541, 0.5283, 0.7169], ["Ti", 0.7515, 0.6372, 0.8124], ["O", 0.5689, 0.1296, 0.974], ["O", 0.1559, 0.6004, 0.8747], ["O", 0.3494, 0.441, 0.828], ["O", 0.5731, 0.874, 0.882], ["O", 0.235, 0.2591, 0.4955], ["O", 0.7263, 0.3876, 0.7209], ["O", 0.8422, 0.2408, 0.8853], ["O", 0.7101, 0.9337, 0.5391], ["O", 0.7491, 0.7003, 0.5847], ["O", 0.9041, 0.8518, 0.9854], ["O", 0.4911, 0.8452, 0.9648], ["Ti", 0.6596, 0.656, 0.637], ["O", 0.6313, 0.1093, 0.7989], ["O", 0.1543, 0.8097, 0.7111], ["O", 0.8603, 0.4539, 0.5743], ["O", 0.7862, 0.9054, 0.7746], ["O", 0.6186, 0.33, 0.8864], ["O", 0.431, 0.1436, 0.8902], ["O", 0.1818, 0.7332, 0.4789], ["O", 0.5911, 0.3419, 0.8022], ["O", 0.9707, 0.691, 0.5451], ["O", 0.2078, 0.488, 0.9516], ["O", 0.323, 0.0303, 0.9524], ["Zr", 0.5298, 0.9947, 0.9283], ["O", 0.7153, 0.3275, 0.6337], ["Ti", 0.419, 0.5946, 0.6998], ["O", 0.7557, 0.1742, 0.5652], ["Ti", 0.6053, 0.3516, 0.6715], ["O", 0.6096, 0.6044, 0.4441], ["O", 0.1322, 0.5213, 0.7883], ["O", 0.8377, 0.975, 0.8516], ["O", 0.9303, 0.9289, 0.4795], ["O", 0.8378, 0.7505, 0.8372], ["Ti", 0.4106, 0.2406, 0.5953], ["Ti", 0.9237, 0.8862, 0.8065], ["Ti", 0.4767, 0.8953, 0.6934], ["O", 0.1531, 0.1534, 0.9806], ["O", 0.8643, 0.3682, 0.4557], ["O", 0.3148, 0.6731, 0.6437], ["O", 0.4699, 0.8397, 0.5491], ["O", 0.9275, 0.5609, 0.926], ["O", 0.8915, 0.9002, 0.6951], ["O", 0.6204, 0.6354, 0.9852], ["Ti", 0.4421, 0.7659, 0.7958], ["O", 0.0346, 0.2449, 0.8163], ["O", 0.2473, 0.5667, 0.7076], ["Zr", 0.6532, 0.9318, 0.8303], ["O", 0.6132, 0.96, 0.7218], ["Ti", 0.8255, 0.0744, 0.8985], ["O", 0.4467, 0.7469, 0.7259], ["Ti", 0.0694, 0.5022, 0.9142], ["Ti", 0.9024, 0.5972, 0.5937], ["O", 0.101, 0.6629, 0.9881], ["O", 0.4673, 0.2768, 0.6481], ["O", 0.4108, 0.1921, 0.7993]]}, "structure_after_r2scan": {"lattice_angstrom": [[10.88, 0.0, 0.0], [0.0, 10.88, 0.0], [0.0, 0.0, 30.95]], "sites_fractional": [["Si", 0.011, 0.0118, 0.4351], ["Si", 0.2181, 0.2123, 0.4451], ["Si", 0.9786, 0.4614, 0.44], ["Si", 0.2644, 0.7746, 0.4361], ["Si", 0.475, 0.9721, 0.4402], ["Si", 0.7618, 0.2697, 0.4402], ["Si", 0.5094, 0.5106, 0.4284], ["Si", 0.7186, 0.7092, 0.4423], ["Si", 0.1237, 0.3607, 0.3977], ["Si", 0.371, 0.1214, 0.3993], ["Si", 0.1237, 0.8768, 0.3923], ["Si", 0.366, 0.6275, 0.3927], ["Si", 0.6294, 0.3715, 0.3918], ["Si", 0.8683, 0.1262, 0.3961], ["Si", 0.6254, 0.8683, 0.3992], ["Si", 0.8759, 0.6176, 0.3998], ["Si", 0.9973, 0.2456, 0.3513], ["Si", 0.2513, 0.0028, 0.3507], ["Si", 0.9962, 0.7456, 0.3526], ["Si", 0.2435, 0.4938, 0.3522], ["Si", 0.4957, 0.2454, 0.3524], ["Si", 0.7465, 0.9962, 0.353], ["Si", 0.5, 0.7504, 0.3513], ["Si", 0.7531, 0.5013, 0.3507], ["Si", 0.125, 0.125, 0.3076], ["Si", 0.375, 0.375, 0.3076], ["Si", 0.125, 0.625, 0.3076], ["Si", 0.375, 0.875, 0.3076], ["Si", 0.625, 0.125, 0.3076], ["Si", 0.875, 0.375, 0.3076], ["Si", 0.625, 0.625, 0.3076], ["Si", 0.875, 0.875, 0.3076], ["Si", 0.0, 0.0, 0.2636], ["Si", 0.25, 0.25, 0.2636], ["Si", 0.0, 0.5, 0.2636], ["Si", 0.25, 0.75, 0.2636], ["Si", 0.5, 0.0, 0.2636], ["Si", 0.75, 0.25, 0.2636], ["Si", 0.5, 0.5, 0.2636], ["Si", 0.75, 0.75, 0.2636], ["Si", 0.125, 0.375, 0.2197], ["Si", 0.375, 0.125, 0.2197], ["Si", 0.125, 0.875, 0.2197], ["Si", 0.375, 0.625, 0.2197], ["Si", 0.625, 0.375, 0.2197], ["Si", 0.875, 0.125, 0.2197], ["Si", 0.625, 0.875, 0.2197], ["Si", 0.875, 0.625, 0.2197], ["Si", 0.0, 0.25, 0.1758], ["Si", 0.25, 0.0, 0.1758], ["Si", 0.0, 0.75, 0.1758], ["Si", 0.25, 0.5, 0.1758], ["Si", 0.5, 0.25, 0.1758], ["Si", 0.75, 0.0, 0.1758], ["Si", 0.5, 0.75, 0.1758], ["Si", 0.75, 0.5, 0.1758], ["Si", 0.125, 0.125, 0.1318], ["Si", 0.375, 0.375, 0.1318], ["Si", 0.125, 0.625, 0.1318], ["Si", 0.375, 0.875, 0.1318], ["Si", 0.625, 0.125, 0.1318], ["Si", 0.875, 0.375, 0.1318], ["Si", 0.625, 0.625, 0.1318], ["Si", 0.875, 0.875, 0.1318], ["Si", 0.0005, 0.008, 0.0863], ["Si", 0.2466, 0.256, 0.0885], ["Si", 0.9963, 0.498, 0.089], ["Si", 0.2535, 0.7542, 0.0871], ["Si", 0.5069, 0.9957, 0.0883], ["Si", 0.7526, 0.2476, 0.0835], ["Si", 0.4928, 0.5012, 0.0862], ["Si", 0.7525, 0.7487, 0.0904], ["Si", 0.123, 0.3852, 0.0432], ["Si", 0.3786, 0.1271, 0.0498], ["Si", 0.135, 0.889, 0.0444], ["Si", 0.3749, 0.6349, 0.0395], ["Si", 0.6163, 0.3736, 0.0424], ["Si", 0.8867, 0.1264, 0.034], ["Si", 0.6439, 0.877, 0.0447], ["Si", 0.8698, 0.6213, 0.0467], ["Si", 0.0378, 0.2462, 0.9919], ["Si", 0.2473, 0.0356, 0.0004], ["Si", 0.0032, 0.7532, 0.0115], ["Si", 0.2058, 0.5484, 0.0011], ["Si", 0.5006, 0.2307, 0.0003], ["Si", 0.8016, 0.9526, 0.9959], ["Si", 0.5325, 0.7442, 0.0017], ["Si", 0.7187, 0.5248, 0.0029], ["O", 0.3961, 0.2869, 0.9655], ["O", 0.3009, 0.5408, 0.5348], ["O", 0.1946, 0.2614, 0.8953], ["O", 0.9657, 0.1676, 0.6321], ["Ti", 0.1158, 0.1407, 0.647], ["O", 0.5261, 0.0294, 0.4846], ["Ti", 0.42, 0.7417, 0.5915], ["O", 0.1613, 0.9844, 0.5422], ["O", 0.0135, 0.2047, 0.5487], ["O", 0.0133, 0.3234, 0.7404], ["Ti", 0.7761, 0.7967, 0.7169], ["O", 0.0547, 0.5475, 0.7119], ["O", 0.2608, 0.7716, 0.5746], ["O", 0.5863, 0.5104, 0.5263], ["O", 0.8878, 0.4743, 0.7876], ["O", 0.042, 0.9833, 0.7879], ["O", 0.953, 0.8691, 0.5645], ["O", 0.2996, 0.659, 0.7802], ["O", 0.4756, 0.8583, 0.6277], ["Ti", 0.1182, 0.8641, 0.5806], ["O", 0.2396, 0.1698, 0.5945], ["O", 0.5895, 0.1652, 0.7193], ["O", 0.0596, 0.5022, 0.4823], ["O", 0.2698, 0.2932, 0.7478], ["O", 0.0029, 0.3897, 0.8626], ["Ti", 0.5006, 0.0204, 0.753], ["O", 0.4797, 0.8821, 0.7943], ["O", 0.7682, 0.4482, 0.9618], ["Ti", 0.0177, 0.124, 0.7585], ["O", 0.4722, 0.4308, 0.7384], ["Ti", 0.1528, 0.6026, 0.5153], ["O", 0.0773, 0.754, 0.636], ["Ti", 0.0252, 0.3859, 0.8024], ["O", 0.1692, 0.2893, 0.6681], ["O", 0.0064, 0.0587, 0.8994], ["Ti", 0.3122, 0.1898, 0.9293], ["O", 0.4309, 0.3307, 0.5632], ["O", 0.5913, 0.4815, 0.6665], ["O", 0.4081, 0.9438, 0.7091], ["O", 0.7525, 0.9827, 0.9455], ["O", 0.4396, 0.6297, 0.839], ["Ti", 0.1676, 0.3797, 0.7156], ["O", 0.084, 0.0585, 0.703], ["O", 0.8583, 0.1363, 0.7572], ["O", 0.6786, 0.7347, 0.6675], ["O", 0.6389, 0.7096, 0.8011], ["O", 0.0474, 0.7346, 0.7851], ["Ti", 0.8569, 0.8691, 0.5178], ["O", 0.1039, 0.5191, 0.6255], ["Ti", 0.1617, 0.1508, 0.5387], ["Ti", 0.4305, 0.4448, 0.5218], ["Ti", 0.6984, 0.2037, 0.7611], ["O", 0.3708, 0.8687, 0.4527], ["O", 0.4338, 0.4257, 0.4637], ["Ti", 0.1472, 0.6481, 0.7535], ["O", 0.1395, 0.9672, 0.6309], ["O", 0.6868, 0.2127, 0.4803], ["Ti", 0.4193, 0.3031, 0.7766], ["O", 0.004, 0.3047, 0.9437], ["Ti", 0.1856, 0.626, 0.6572], ["O", 0.7515, 0.5138, 0.858], ["O", 0.6632, 0.0858, 0.8766], ["Ti", 0.0766, 0.8775, 0.6799], ["O", 0.5586, 0.6239, 0.5993], ["Ti", 0.5735, 0.2242, 0.8627], ["Ti", 0.6384, 0.6554, 0.5433], ["O", 0.7593, 0.7292, 0.495], ["O", 0.7955, 0.6351, 0.7387], ["O", 0.5167, 0.1007, 0.5681], ["Ti", 0.3026, 0.5355, 0.8288], ["O", 0.8522, 0.5368, 0.6545], ["Zr", 0.8262, 0.4103, 0.904], ["O", 0.1094, 0.1086, 0.4578], ["Ti", 0.0366, 0.2096, 0.8782], ["Ti", 0.6346, 0.101, 0.5233], ["Ti", 0.8773, 0.2497, 0.5867], ["Zr", 0.8757, 0.4773, 0.7178], ["Ti", 0.7801, 0.6066, 0.8125], ["O", 0.5736, 0.124, 0.9738], ["O", 0.2002, 0.5533, 0.8715], ["O", 0.373, 0.3776, 0.8254], ["O", 0.5752, 0.8705, 0.88], ["O", 0.2526, 0.2424, 0.4961], ["O", 0.7416, 0.3438, 0.7238], ["O", 0.8566, 0.2213, 0.8838], ["O", 0.7308, 0.9628, 0.5289], ["O", 0.7834, 0.6413, 0.5833], ["O", 0.907, 0.8465, 0.9849], ["O", 0.4954, 0.8381, 0.9631], ["Ti", 0.6949, 0.6009, 0.6349], ["O", 0.6459, 0.0484, 0.7881], ["O", 0.1768, 0.764, 0.7079], ["O", 0.908, 0.4186, 0.5762], ["O", 0.8145, 0.8657, 0.7716], ["O", 0.6395, 0.3286, 0.8951], ["O", 0.4377, 0.143, 0.8921], ["O", 0.1908, 0.725, 0.4788], ["O", 0.6003, 0.2831, 0.8031], ["O", 0.0389, 0.6474, 0.5552], ["O", 0.2216, 0.4787, 0.955], ["O", 0.327, 0.026, 0.9536], ["Zr", 0.5366, 0.9878, 0.929], ["O", 0.747, 0.2879, 0.6364], ["Ti", 0.4455, 0.5407, 0.6961], ["O", 0.7577, 0.1843, 0.5597], ["Ti", 0.6302, 0.3038, 0.6725], ["O", 0.6036, 0.6138, 0.4496], ["O", 0.1541, 0.4838, 0.7877], ["O", 0.8427, 0.9498, 0.8497], ["O", 0.9412, 0.9313, 0.4728], ["O", 0.8642, 0.7213, 0.8379], ["Ti", 0.4174, 0.1998, 0.5969], ["Ti", 0.9428, 0.8578, 0.8072], ["Ti", 0.5086, 0.8329, 0.6854], ["O", 0.1575, 0.1508, 0.9805], ["O", 0.8684, 0.3686, 0.456], ["O", 0.355, 0.6401, 0.6436], ["O", 0.5113, 0.7611, 0.5401], ["O", 0.9683, 0.5415, 0.9216], ["O", 0.9149, 0.8521, 0.6918], ["O", 0.6254, 0.6333, 0.9856], ["Ti", 0.468, 0.7159, 0.79], ["O", 0.051, 0.2131, 0.8143], ["O", 0.2717, 0.5193, 0.7026], ["Zr", 0.6638, 0.8952, 0.8273], ["O", 0.6349, 0.9034, 0.7169], ["Ti", 0.8329, 0.0538, 0.8964], ["O", 0.4819, 0.688, 0.7231], ["Ti", 0.1045, 0.4665, 0.9124], ["Ti", 0.9506, 0.5593, 0.5974], ["O", 0.1061, 0.6598, 0.9895], ["O", 0.4839, 0.2476, 0.6476], ["O", 0.4105, 0.1307, 0.7806]]}, "definitions": "The barrier for holes is the channel's valence edge less the insulator's, and that for electrons is the insulator's conduction edge less the channel's. By our own rule, the glass's valence edge passes over one filled level for every 20 anions, which in oxides usually puts it 0.2 to 0.7 eV under the highest, and with nitrogen can put it further. Its conduction edge passes over up to as many empty levels that are spread over fewer than ten atoms.", "notes_on_the_results": {"why_null": "Most of this design's stacks have no gap, so charge can cross their interfaces and pin the line-up. The mean barriers are left null, as are those of each stack with no gap."}, "run_times": ["r²SCAN and HSE06 on the channel's crystal in our DFT code (8 atoms): 26 s on 16 vCPUs (Intel Xeon).", "melt, quench and vibrations of the glass with PET-MAD, 6 runs (102 atoms): 1,871 to 3,181 s each on 4 vCPUs (AMD EPYC).", "r²SCAN relaxation of the glass in our DFT code, 6 runs (102 atoms): 281 to 571 s each on 16 vCPUs (AMD EPYC, Intel Xeon).", "levels of the glass in our DFT code, once with HSE06 and twice with dielectric-dependent PBE0, 6 runs (102 atoms): 290 to 470 s each on 16 vCPUs (AMD EPYC, Intel Xeon).", "melt and quench of the insulator on the channel with PET-MAD, 10 runs (221 atoms): 672 to 1,486 s each on 16 vCPUs (AMD EPYC, Intel Xeon).", "r²SCAN relaxation of the stack in our DFT code, 10 runs (221 atoms): 139 to 474 s each on 16 vCPUs (AMD EPYC, Intel Xeon)."]}